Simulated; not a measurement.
{"formula": "CsAgIn2Br8", "space_group": "P-3", "property": "Bader charges", "method": {"name": "r²SCAN+rVV10, with Bader's analysis of the density", "program": "our DFT code", "known_error": "In our tests on over 100 crystals, our DFT code's and VASP's mean charges of an element differed by 0.01 e in the median, and by about 0.3 e at most, in perchlorates, where our DFT code's match a calculation with all the electrons."}, "notes": ["Sites are numbered by element in the order of the structure's list, and are given only where an element's atoms differ by 0.05 e or more.", "A Bader charge is not an oxidation state: in a salt it's usually smaller, and in an alloy it also counts how the atoms share the space.", "Our own script averages the atoms' charges, and gives any maximum of the density on a bond between two like atoms of a non-metal or metalloid to those atoms.", "The remaining notes are on the crystal's structure and ground state.", "r²SCAN+rVV10 puts Cu's and Ag's filled d levels too high, so such a compound's gap is typically 1 to 2 eV too narrow, and can close."], "values": {"mean_charges_e": {"Cs": 0.87, "Ag": 0.55, "In": 1.44, "Br": -0.54}, "charges_of_unlike_sites_e": {"Br1": -0.58, "Br2": -0.52}, "mean_basin_volumes_Å3": {"Cs": 40.7, "Ag": 19.7, "In": 19.2, "Br": 38.0}}, "structure": {"cell": {"a": 6.893, "c": 9.795}, "sites": [["Cs", "1a", 0, 0, 0], ["Ag", "1b", 0, 0, 0.5], ["In", "2d", "1/3", "2/3", 0.2556], ["Br", "2d", "1/3", "2/3", -0.002], ["Br", "6g", 0.0223, 0.3418, 0.6714]], "relaxed_in": "r²SCAN+rVV10", "starting_structure": "a calculated one from the Alexandria database"}, "ground_state": {"method": "r²SCAN+rVV10", "program": "our DFT code", "energy_above_hull_meV_per_atom": 30, "magnetic_order": "none"}, "run_times": {"this_property": ["Our DFT code, r²SCAN+rVV10 single point with Bader charges (12 atoms, 150 k-points): 12 s on 16 vCPUs (Intel Xeon)."]}}